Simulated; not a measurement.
{"formula": "CrMn5Ru2", "space_group": "C2", "property": "orbital make-up of the electronic states", "method": {"name": "r²SCAN, with Löwdin's projections of the states", "program": "our DFT code", "known_error": "In our tests on 61 crystals, our DFT code and VASP agreed within 0.05 eV on a centre and 1 point on a share nine times in ten, but another choice of orbitals often changes a share by 10 to 60% of itself, and typically moves a centre by 0.1 eV, or by 0.3 for an early metal's d and 0.7 for a metal's p."}, "notes": ["Our DFT code projects the states on free atoms' orbitals, made orthogonal by Löwdin's method, and our own script averages over energy, so counts and shares are approximate.", "A shell's centre is the mean energy of the middle 80% of its filled states, over all its element's atoms, and its marks are the means around their 10% and 90% points. Its count includes its share of the bonds, so a formally empty shell has one too.", "Energies are from the Fermi level, and states are counted down to −12 eV, or −17 for Cr 3d. A shell may have gaps between its marks, so its centre is a mean and needn't be a level. Weight in a distant band can pull a mark far out, and the centre too.", "Densities of states are of both spins, and are converged to about 5%, except beside narrow peaks and in dips. Those at the Fermi level are averaged over about 0.1 eV, so beside a steep edge they take in its tail.", "The rest of the states lies in shells that aren't named, such as most elements' outer s, or in no orbital, as between the atoms. Most metals' empty p shells aren't projected on, so their neighbours' counts and shares take in part of that weight.", "The remaining notes are on the crystal's structure and ground state.", "r²SCAN puts the magnetic metals Cr, Fe and Co too low in energy beside many of their compounds, so one that has been made can seem unstable, most of all where that element is among its competing phases.", "r²SCAN can give a metal moments that are too large, or that the real one lacks, and can choose the wrong order.", "r²SCAN's large moments on Mn made several metals' volumes over 5% too large in our tests."], "caution": "The crystal's structure or ground state is in some doubt; see the notes after the results.", "structure": {"cell": {"a": 5.232, "b": 8.211, "c": 5.234, "beta": 102.51}, "sites": [["Cr", "2a", 0, 0, 0], ["Mn", "2a", 0, 0.5065, 0], ["Mn", "2b", 0, 0.0097, 0.5], ["Mn", "2b", 0, 0.495, 0.5], ["Mn", "4c", 0.2419, 0.7548, 0.2424], ["Ru", "4c", 0.2483, 0.2519, 0.2563]], "relaxed_in": "r²SCAN", "starting_structure": "a calculated one from the Alexandria database"}, "values": {"filled_shells": {"Cr 3d": {"electrons_per_atom": 5.0, "centre_eV": -2.35, "lower_mark_eV": -4.2, "upper_mark_eV": -0.7}, "Mn 3d": {"electrons_per_atom": 5.6, "centre_eV": -3.13, "lower_mark_eV": -4.6, "upper_mark_eV": -1.1}, "Ru 4d": {"electrons_per_atom": 7.6, "centre_eV": -2.39, "lower_mark_eV": -4.6, "upper_mark_eV": -0.7}}, "states_at_the_fermi_level_per_eV_per_atom": 0.57, "mean_states_per_eV_per_atom_in_ranges_from_the_fermi_level": {"−1.5 to 0 eV": 0.96, "−0.3 to 0 eV": 0.61, "0 to 0.3 eV": 0.54, "0 to 1.5 eV": 0.8}, "shares_at_the_fermi_level_percent": {"Mn 3d": 39, "Ru 4d": 29, "Cr 3d": 12, "the rest": 20}, "states_at_the_fermi_level_per_eV_per_atom_of_its_element": {"Cr 3d": 0.56, "Mn 3d": 0.36, "Ru 4d": 0.65}}, "ground_state": {"method": "r²SCAN", "program": "our DFT code", "energy_above_hull_meV_per_atom": 46, "magnetic_order": "antiferromagnetic"}, "notes_on_the_results": {"notes": ["Within 1.5 eV of the Fermi level the density of states, per eV and atom and averaged over about 0.1 eV, is highest (1.39) at the upper end of that range. Within 1.5 eV of the Fermi level it is lowest (0.48) at +0.35 eV.", "The remaining notes are on the crystal's structure and ground state.", "The crystal's relaxation began in space group P2 with 8 atoms in the primitive cell, and didn't keep that symmetry."]}, "run_times": {"this_property": ["Our DFT code, r²SCAN single point with density of states (16 atoms, 245 k-points, 1,352-point k-mesh for the density of states, spin-polarised): 10 min on 16 vCPUs (Intel Xeon)."]}}